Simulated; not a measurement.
{"formula": "Ba2SrBiO6", "space_group": "R-3", "property": "Bader charges", "method": {"name": "r²SCAN, with Bader's analysis of the density", "program": "our DFT code", "known_error": "In our tests on over 100 crystals, our DFT code's and VASP's mean charges of an element differed by 0.01 e in the median, and by about 0.3 e at most, in perchlorates, where our DFT code's match a calculation with all the electrons."}, "notes": ["A Bader charge is not an oxidation state: in a salt it's usually smaller, and in an alloy it also counts how the atoms share the space.", "Our own script averages the atoms' charges, and gives any maximum of the density on a bond between two like atoms of a non-metal or metalloid to those atoms.", "Electrons between the atoms, as in an electride, count as an atom's unless the density has a maximum there.", "The values leave out spin–orbit coupling.", "The remaining notes are on the crystal's structure and ground state.", "r²SCAN can give a metal moments that are too large, or that the real one lacks, and can choose the wrong order."], "caution": "The crystal's structure or ground state is in some doubt; see the notes after the results.", "structure": {"cell": {"a": 6.323, "c": 14.965}, "sites": [["Ba", "6c", 0, 0, 0.2556], ["Sr", "3a", 0, 0, 0], ["Bi", "3b", 0, 0, 0.5], ["O", "18f", 0.0326, 0.44, 0.2472]], "relaxed_in": "r²SCAN", "starting_structure": "a calculated one from the Alexandria database"}, "values": {"mean_charges_e": {"Ba": 1.6, "Sr": 1.6, "Bi": 2.6, "O": -1.23}, "mean_basin_volumes_Å3": {"Ba": 24.8, "Sr": 15.8, "Bi": 12.2, "O": 15.8}}, "ground_state": {"method": "r²SCAN", "program": "our DFT code", "energy_above_hull_meV_per_atom": 67, "magnetic_order": "ferromagnetic"}, "notes_on_the_results": {"notes": ["The remaining notes are on the crystal's structure and ground state.", "The crystal's carriers and moments are those of holes in its anions' p bands. A functional without exact exchange spreads such holes too far, and so can a hybrid on the same symmetric structure. A real crystal would probably trap them, on single anions or in bonds between two, and not be a magnetic metal."]}, "run_times": {"this_property": ["Our DFT code, r²SCAN single point with Bader charges (10 atoms, 8×8×8 k-mesh, spin-polarised): 25 s on 16 vCPUs (AMD EPYC)."]}}